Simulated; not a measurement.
{"formula": "Hf6MoZn5", "space_group": "Cmmm", "property": "orbital make-up of the electronic states", "method": {"name": "r²SCAN, with Löwdin's projections of the states", "program": "our DFT code", "known_error": "In our tests on 61 crystals, our DFT code and VASP agreed within 0.05 eV on a centre and 1 point on a share nine times in ten, but another choice of orbitals often changes a share by 10 to 60% of itself, and typically moves a centre by 0.1 eV, or by 0.3 for an early metal's d and 0.7 for a metal's p."}, "notes": ["Our DFT code projects the states on free atoms' orbitals, made orthogonal by Löwdin's method, and our own script averages over energy, so counts and shares are approximate.", "A shell's centre is the mean energy of the middle 80% of its filled states, over all its element's atoms, and its marks are the means around their 10% and 90% points. Its count includes its share of the bonds, so a formally empty shell has one too.", "In our tests against measurement (in arXiv:1505.05245 and arXiv:2007.11150), r²SCAN put the d states of Zn and Cd 1.6 to 3.2 eV too high.", "Energies are from the Fermi level, and states are counted down to −17 eV. A shell may have gaps between its marks, so its centre is a mean and needn't be a level. Weight in a distant band can pull a mark far out, and the centre too.", "Densities of states are of both spins, and are converged to about 5%, except beside narrow peaks and in dips. Those at the Fermi level are averaged over about 0.1 eV, so beside a steep edge they take in its tail.", "The rest of the states lies in shells that aren't named, such as most elements' outer s, or in no orbital, as between the atoms. Most metals' empty p shells aren't projected on, so their neighbours' counts and shares take in part of that weight.", "These states are calculated without spin–orbit coupling, which would split Hf 5d."], "structure": {"cell": {"a": 4.67, "b": 13.975, "c": 6.566}, "sites": [["Hf", "4k", 0, 0, 0.2498], ["Hf", "8n", 0, 0.3342, 0.2474], ["Mo", "2b", 0.5, 0, 0], ["Zn", "2c", 0.5, 0, 0.5], ["Zn", "4i", 0, 0.1625, 0], ["Zn", "4j", 0, 0.1687, 0.5]], "relaxed_in": "r²SCAN", "starting_structure": "a calculated one from the Alexandria database"}, "values": {"filled_shells": {"Hf 5d": {"electrons_per_atom": 3.4, "centre_eV": -1.87, "lower_mark_eV": -5.2, "upper_mark_eV": -0.3}, "Mo 4d": {"electrons_per_atom": 5.6, "centre_eV": -1.61, "lower_mark_eV": -3.4, "upper_mark_eV": -0.7}, "Zn 3d": {"electrons_per_atom": 9.9, "centre_eV": -7.23, "lower_mark_eV": -7.4, "upper_mark_eV": -7.0}}, "states_at_the_fermi_level_per_eV_per_atom": 0.63, "mean_states_per_eV_per_atom_in_ranges_from_the_fermi_level": {"−1.5 to 0 eV": 0.88, "−0.3 to 0 eV": 0.74, "0 to 0.3 eV": 0.43, "0 to 1.5 eV": 0.49}, "shares_at_the_fermi_level_percent": {"Hf 5d": 76, "Mo 4d": 3, "Zn 3d": 1, "the rest": 20}, "states_at_the_fermi_level_per_eV_per_atom_of_its_element": {"Hf 5d": 0.95, "Mo 4d": 0.24, "Zn 3d": 0.017}}, "ground_state": {"method": "r²SCAN", "program": "our DFT code", "energy_above_hull_meV_per_atom": 0, "magnetic_order": "none"}, "notes_on_the_results": {"notes": ["Within 1.5 eV of the Fermi level the density of states, per eV and atom and averaged over about 0.1 eV, is highest (1.04) at −1.15 eV. It stays above half of that from −2.53 to +0.08 eV, which reaches beyond those 1.5 eV. Within 1.5 eV of the Fermi level it is lowest (0.14) at +0.50 eV."]}, "run_times": {"this_property": ["Our DFT code, r²SCAN single point with density of states (12 atoms, 384 k-points, 2,250-point k-mesh for the density of states): 63 s on 16 vCPUs (AMD EPYC)."]}}